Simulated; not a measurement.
{"formula": "BaCuHg2F8", "space_group": "P-1", "property": "refractive index and optical absorption", "method": {"name": "r²SCAN by independent particles, moved to HSE06's gap, without excitons, local fields, phonons or spin–orbit coupling", "program": "dft", "known_error": "We have no test on magnets, and in our tests on 54 other crystals with direct gaps over 1.2 eV, it missed the refractive index measured below the gap by 3% on average."}, "notes": ["In a magnet one shift for all transitions is crude, and those within an ion's own shell, which colour many such crystals, are missing. If p, d or f levels of Hg form a band edge, spin–orbit coupling mixes them, which can brighten a weak or forbidden transition, though not one that parity forbids, and can shrink the spread between polarisations.", "The onsets share the error of HSE06's gap. In our tests on 44 magnetic insulators of 3d metals, HSE06 missed the measured gap, mostly an edge of absorption, by 0.7 eV on average, and was usually too wide.", "The remaining notes are on the crystal's structure and ground state.", "r²SCAN can choose the wrong magnetic order, or give one to a crystal that really has none."], "caution": "The crystal's structure or ground state is in some doubt; see the notes after the results.", "values": {"refractive_index_at_long_wavelengths": 1.64, "electronic_permittivity": 2.7, "refractive_index_at_589_nm": 1.67, "refractive_index_at_589_nm_by_polarisation": {"at 38° from b": 1.64, "at 34° from c": 1.67, "at 23° from a": 1.69}, "birefringence_at_long_wavelengths": 0.04, "birefringence_at_589_nm": 0.047, "abbe_number": 39, "onset_of_direct_absorption_at_1_per_μm_eV": 4.14, "onset_above_band_gap_eV": 0.4, "onset_of_direct_absorption_at_10_per_μm_eV": 5.49, "direct_absorption_at_589_nm_per_μm": 0, "efficiency_of_an_ideal_solar_cell_0.5_μm_thick_by_direct_absorption_percent": 0.0}, "structure": {"cell": {"a": 4.305, "b": 5.498, "c": 7.809, "alpha": 90, "beta": 84.56, "gamma": 87.07}, "sites": [["Ba", "1a", 0, 0, 0], ["Cu", "1b", 0, 0, 0.5], ["Hg", "2i", 0.445, 0.497, 0.2631], ["F", "2i", 0.0685, 0.357, 0.7581], ["F", "2i", 0.1879, 0.1279, 0.2982], ["F", "2i", 0.3274, 0.7486, 0.5051], ["F", "2i", 0.4966, 0.2662, 0.0047]], "relaxed_in": "r²SCAN", "starting_structure": "a calculated one from the Alexandria database"}, "ground_state": {"method": "r²SCAN", "program": "dft", "energy_above_hull_meV_per_atom": 60, "magnetic_order": "antiferromagnetic"}, "notes_on_the_results": {"notes": ["Every transition is moved up by 1.84 eV, which makes the least direct gap 3.79 eV, as in HSE06. The band gap in HSE06 is 3.74 eV, and without phonons nothing is absorbed between the two.", "The transition across r²SCAN's least direct gap is forbidden or nearly so: its Kane energy 2|p|²/m is under 0.01 eV. No transition at that point up to 3.0 eV higher has a mean Kane energy of 1 eV.", "Direct absorption that is under 1 per μm, but can still matter in a thick piece, begins at the least direct gap of 3.79 eV.", "Some polarisation reaches 1 per μm at 4.06 eV, and at 4.87 eV all of them do, a spread of 0.81 eV. The first polarisation lies at 44° from a and the last at 12° from c, 80° apart. In between, the strongest absorption falls back to 0.69 per μm, at 4.40 eV.", "Up to 11 eV, the mean ε₂, smoothed by 0.1 eV, has peaks of 0.22 at 4.3 eV and 1.8 at 7.2 eV.", "The remaining notes are on the crystal's structure and ground state.", "Without a U, the gap in r²SCAN of a compound with moments on an open d shell can be several times too narrow."]}, "run_times": {"this_property": ["HSE06 single point with band energies (24 atoms, 20 k-points, bands at 5 k-points, spin-polarised): 69 s on 16 vCPUs (Intel Xeon).", "r²SCAN single point with independent-particle optics (24 atoms, 108 k-points, 212 bands, k·p interpolation between the k-points, spin-polarised): 3.0 min on 16 vCPUs (Intel Xeon).", "r²SCAN single point with independent-particle optics (24 atoms, 108 k-points, 1 k-point for the optics, 46 empty bands, spin-polarised): 99 s on 16 vCPUs (Intel Xeon).", "Together these used 93 vCPU-minutes."]}}